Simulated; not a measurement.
{"formula": "Y2MgCu4Ga3", "space_group": "P-4m2", "property": "relaxed structure and formation energy", "method": {"name": "r²SCAN", "program": "dft", "known_error": "On alloys and other crystals with few anions or none in our tests, it missed measured formation enthalpies by 0.05 eV per atom and volumes by 1.5% on average. Its competing phases and elements may have used any of our builds. Put on one zero, their energies agreed within 0.13 meV per atom in nine of ten, but about one magnetic run in fifty ended in another state."}, "notes": ["A learned potential took the relaxation's first steps, and DFT finished it. No distortion of lower symmetry was looked for, except any that an order of spins or orbitals brings, so the crystal may be unstable against one.", "The hull is built from a list of measured and predicted phases of these elements, in the same method. Most of those were relaxed by a learned potential and then loosely by DFT, which in a few left the potential's cell as it was.", "In our tests the cohesive energies of 22 transition metals missed by 0.4 eV per atom on average, and a compound carries its elements' errors in proportion.", "The states at the Fermi level are averaged over about 0.1 eV.", "A label such as Cu1 counts that element's sites, in the structure's order.", "The formation energy is relative to hcp Y (ferromagnetic in r²SCAN, unlike the real metal; the moments lower that metal by about 40 meV per Y atom), hcp Mg, fcc Cu and α-Ga.", "Our list of phases has no other structure of this formula, so none was compared."], "structure": {"cell": {"a": 4.122, "c": 10.24}, "sites": [["Y", "2g", 0, 0.5, 0.2658], ["Mg", "1a", 0, 0, 0], ["Cu", "1c", 0.5, 0.5, 0.5], ["Cu", "1d", 0, 0, 0.5], ["Cu", "2g", 0, 0.5, 0.8558], ["Ga", "1b", 0.5, 0.5, 0], ["Ga", "2g", 0, 0.5, 0.6255]], "relaxed_in": "r²SCAN", "before_relaxation": {"source": "a calculated one from the Alexandria database", "space_group": "P-4m2", "cell": {"a": 4.087, "c": 10.678}, "sites": [["Y", "2g", 0, 0.5, 0.2653], ["Mg", "1a", 0, 0, 0], ["Cu", "1c", 0.5, 0.5, 0.5], ["Cu", "1d", 0, 0, 0.5], ["Cu", "2g", 0, 0.5, 0.8516], ["Ga", "1b", 0.5, 0.5, 0], ["Ga", "2g", 0, 0.5, 0.627]]}}, "values": {"formation_energy_eV_per_atom": -0.405, "energy_above_hull_meV_per_atom": 50, "cohesive_energy_eV_per_atom": 3.81, "band_gap_eV": 0.0, "states_at_fermi_level_per_eV_per_atom": 0.55, "unenhanced_sommerfeld_coefficient_mJ_per_K2_per_mol_of_atoms": 1.31, "density_g_per_cm3": 6.35, "volume_Å3_per_atom": 17.4, "magnetic_order": "none", "dimensions_of_bonding": 3, "is_polar": false, "nearest_neighbours_Å": {"Cu–Ga": 2.36, "Mg–Cu": 2.54, "Y–Ga": 3.12}, "neighbours": {"Y": "6 Ga (4 at 3.12 and 2 at 3.41 Å), 8 Cu (4 at 3.16 and 4 at 3.17 Å) and 2 Mg at 3.41 Å", "Mg": "4 Cu at 2.54 Å, 4 Ga at 2.91 Å and 4 Y at 3.41 Å [distorted cuboctahedron]", "Cu1 and Cu2": "4 Ga at 2.43 Å, 4 Cu at 2.91 Å and 4 Y at 3.16 Å [distorted cuboctahedron]", "Cu3": "3 Ga (1 at 2.36 and 2 at 2.54 Å), 2 Mg at 2.54 Å and 4 Y at 3.17 Å", "Ga1": "4 Cu at 2.54 Å, 4 Mg at 2.91 Å and 4 Y at 3.41 Å [distorted cuboctahedron]", "Ga2": "5 Cu (1 at 2.36 and 4 at 2.43 Å) and 4 Y at 3.12 Å"}, "shortest_distances_of_other_pairs_Å": {"Ga–Ga": 3.89}, "lowest_mixture_of_other_formulas": [{"formula": "YCuGa", "space_group": "Pnma", "share_of_atoms": 0.4, "formation_energy_eV_per_atom": -0.58, "structure_is_from": "Alexandria"}, {"formula": "Mg2Cu3Ga", "space_group": "P6_3/mmc", "share_of_atoms": 0.3, "formation_energy_eV_per_atom": -0.238, "structure_is_from": "Alexandria"}, {"formula": "Y2Cu7Ga3", "space_group": "P2/m", "share_of_atoms": 0.2, "formation_energy_eV_per_atom": -0.37, "structure_is_by_analogy": true}, {"formula": "YGa2", "space_group": "P6/mmm", "share_of_atoms": 0.1, "formation_energy_eV_per_atom": -0.773, "structure_is_from": "the Materials Project"}], "energy_above_that_mixture_meV_per_atom": 50}, "notes_on_the_results": {"notes": ["No lower state came from starting with parallel or opposed spins."]}, "run_times": {"relaxation_and_ground_state": ["The learned potential PET-MAD, first guess at the structure, which DFT may not use (10 atoms): 10 s on 4 vCPUs (AMD EPYC).", "r²SCAN single point, 10 runs: from 8 s (10 atoms, 196 k-points, light settings) to 1.9 min (20 atoms, 98 k-points, spin-polarised, light settings) on 4 vCPUs, summing to 7.6 min.", "r²SCAN single point, 2 runs (20 atoms, 108 k-points, spin-polarised, light settings): 38 to 55 s each on 16 vCPUs (Intel Xeon).", "r²SCAN relaxation, 2 runs (10 atoms): 22 s (486 k-points, 5 steps) and 28 s (256 k-points, 7 steps) on 16 vCPUs (Intel Xeon).", "r²SCAN single point with band energies (10 atoms, 256 k-points, bands at 126 k-points): 23 s on 16 vCPUs (Intel Xeon).", "Together these used 75 vCPU-minutes."]}}